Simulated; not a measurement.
{"material": "amorphous SiO₂/largely crystalline HfO₂ with an oxide layer of 50% La and 50% Y", "family": "dipole layers between amorphous silica and largely crystalline hafnia", "design": {"dopant": "Y", "codopant": "La", "share": 50}, "added_cations_1e14_per_cm2": {"La": 3.63, "Y": 3.63}, "method": "Learned potentials made this structure. NEP89 quenched the two films, and PET-MAD relaxed them, and then, with every mass set to 25 u, melted the middle of the stack at 5000 K, held it at 3200 K for 4.5 ps, cooled it to 1400 K in 9 ps and then to 100 K, and relaxed it. r²SCAN at 500 eV (PAW, Γ point, dipole correction) then relaxed it for up to 12 steps, towards 0.12 eV/Å. Atoms tagged 0 stayed where the potentials put them, and those tagged 2 moved as one body. The undoped stacks' and crystalline oxides' values were calculated beforehand in the DFT code, with the same PAW files. A threshold shift is the vacuum step of a blank, which is the same stack with a layer of HfO₂, less this stack's.", "check_against_measurements": "This method missed its check: for six elements, differences between mean shifts were 0.32 V off, where 0.25 was allowed and predicting no change gives 0.44. That supports a large change's direction, and not its size. The other quantities are unchecked. Measured with Y alone, in other stacks: −0.14 V for 0.1 nm of its oxide, and −0.22 V for 0.7 nm (Zheng et al., IEEE Transactions on Electron Devices, 2022).", "limits": "There is no silicon channel, gate metal or fixed charge, and the layer was put at the interface by hand. The potentials have no explicit long-range electrostatics. PET-MAD's energies favour large dipoles more than r²SCAN's do, so it probably exaggerates differences between layers. The slab's free faces can set its gap. The melt's height is fixed by an assumed volume for each oxide, which the added thickness mostly repeats.", "note": "This is one small glass. Its step scatters from glass to glass by 0.6 to 1.2 V, depending on the layer, so only the mean of many is a prediction. A state's shares are as the DFT code divides it among the atoms, and another division would give other shares.", "zero_of_the_shifts": "The blank only adds HfO₂ to HfO₂, which should shift nothing, yet its vacuum step lies 0.26 ± 0.05 V from that of the stack with no layer, for an unknown cause. So the zero of these shifts is unsure by about that much, and those from the blank were mostly more negative than the measured ones.", "threshold_shift_of_all_cells_V": {"mean": -0.47, "standard_error": 0.073, "cells": 127, "mean_from_the_stack_with_no_layer": -0.209}, "r2SCAN": {"vacuum_step_hafnia_less_silica_eV": -0.744, "slab_gap_eV": 4.098, "highest_filled_state_shares": {"O": 0.93, "Si": 0.0, "Hf": 0.02, "La": 0.02, "Y": 0.02}, "lowest_empty_state_shares": {"O": 0.4, "Si": 0.0, "Hf": 0.6, "La": 0.0, "Y": 0.0}, "threshold_shift_V": -0.644, "largest_force_left_eV_per_angstrom": 0.051, "dopants": {"La": {"effective_coordination_number": 5.2, "oxygen_bond_angstrom": 2.401, "share_of_its_oxygens_on_Si": 0.42, "share_of_its_oxygens_on_Hf": 0.63}, "Y": {"effective_coordination_number": 5.84, "oxygen_bond_angstrom": 2.274, "share_of_its_oxygens_on_Si": 0.32, "share_of_its_oxygens_on_Hf": 0.68}}, "Si_O_Si_bridges": 41, "oxygens_on_one_Si": 14, "O_O_bonds": 0}, "structure_from_the_learned_potentials": {"cell_angstrom": [10.5, 10.5, 29.0], "elements": "O O O Si O O Si Si O O O O O O Si O O Si Si O O O Si O O Si Si Si Si O O O Si Si O O O O O O O O O Si O Si O O O O O O Si Si Si O Si O Si O Si O O Si O Si Si O O O O O O O Hf O O O Hf O O O Hf O O O O Hf Hf Hf O Hf Hf Hf O Hf Hf O Hf O Hf Hf O O O Hf Hf O O O O O Hf O O O Hf O O O Hf Hf O Hf O Hf Hf O O O O O O O O O Hf O O O O O O O La O Y La La O Y Y O O O O Y O O O O O La O", "tags": "00101011101100111000011000001111010101111000110011001100011111110000110021212221121112122211212111211121221221111212221222212111111222112222121211111111111111111111", "positions_angstrom": [[1.993, 1.491, 8.674], [4.124, 2.274, 7.277], [4.549, 6.862, 13.707], [9.264, 4.665, 5.753], [8.671, 9.101, 10.231], [5.684, 2.677, 5.246], [6.177, 9.475, 8.419], [4.22, 4.582, 10.547], [5.992, 10.075, 9.881], [8.797, 4.752, 7.307], [6.997, 9.51, 12.184], [0.434, 5.244, 12.332], [2.145, 7.383, 7.737], [10.11, 0.345, 8.429], [6.288, 6.481, 9.465], [2.136, 7.24, 12.477], [3.554, 3.507, 9.501], [0.971, 0.713, 7.667], [4.201, 2.12, 5.671], [4.209, 0.537, 5.309], [8.827, 8.846, 5.762], [5.336, 3.812, 11.377], [10.014, 9.889, 9.77], [0.707, 1.694, 6.384], [6.186, 9.282, 5.742], [2.077, 8.446, 6.504], [9.853, 7.606, 6.072], [4.667, 9.713, 6.13], [0.26, 0.156, 15.375], [5.211, 9.923, 15.663], [9.416, 3.064, 11.942], [6.955, 5.068, 8.909], [0.854, 7.152, 8.702], [10.385, 3.834, 13.02], [7.365, 2.613, 7.376], [4.791, 5.957, 9.854], [4.688, 10.034, 7.718], [3.48, 9.401, 13.302], [0.636, 8.697, 9.598], [2.729, 7.914, 15.172], [9.156, 9.871, 18.163], [10.065, 7.369, 7.699], [2.804, 2.816, 5.098], [7.881, 3.848, 8.294], [4.3, 3.394, 18.156], [8.967, 2.066, 10.771], [1.689, 9.894, 7.109], [1.978, 3.761, 7.375], [9.553, 4.279, 14.346], [1.157, 2.87, 13.299], [3.549, 8.567, 5.829], [7.71, 10.076, 7.766], [4.818, 5.648, 14.81], [1.65, 5.958, 11.557], [2.926, 2.761, 8.244], [8.186, 3.61, 5.08], [1.425, 3.113, 5.99], [6.203, 7.811, 8.457], [6.389, 0.259, 11.273], [10.052, 0.758, 10.791], [7.934, 8.29, 11.462], [7.516, 1.406, 11.069], [5.119, 0.951, 11.951], [3.237, 7.835, 13.576], [9.304, 6.249, 5.336], [7.235, 2.443, 5.754], [7.643, 9.903, 6.155], [7.726, 0.898, 5.464], [8.732, 3.041, 9.459], [2.945, 5.003, 11.467], [0.268, 4.088, 5.419], [0.856, 7.983, 5.521], [8.267, 4.738, 23.868], [9.096, 8.218, 20.156], [1.722, 2.985, 23.492], [6.368, 9.584, 18.722], [8.264, 1.238, 23.864], [0.251, 9.986, 22.106], [9.637, 8.235, 22.393], [9.345, 3.116, 18.138], [7.514, 0.966, 16.427], [0.249, 2.987, 22.105], [3.207, 10.026, 15.796], [9.591, 6.342, 18.337], [4.306, 4.813, 20.28], [2.974, 9.993, 21.909], [4.002, 8.198, 20.288], [1.723, 9.986, 23.494], [1.723, 6.484, 23.488], [6.974, 6.485, 23.496], [3.9, 6.25, 17.936], [3.101, 3.146, 19.707], [4.389, 8.238, 22.39], [3.116, 9.856, 19.589], [3.017, 8.238, 23.86], [7.946, 10.109, 19.728], [8.177, 6.339, 19.759], [6.708, 3.572, 17.023], [6.97, 2.985, 23.492], [3.304, 5.224, 15.339], [8.142, 2.949, 19.8], [0.256, 4.551, 18.613], [0.574, 1.236, 23.92], [6.652, 6.757, 18.58], [3.017, 4.735, 23.858], [9.637, 1.236, 22.393], [0.005, 8.344, 18.172], [5.826, 8.239, 23.92], [5.499, 2.984, 22.102], [6.908, 1.453, 19.585], [3.638, 9.339, 17.703], [1.773, 4.845, 19.903], [5.667, 4.932, 18.004], [2.976, 6.487, 21.904], [3.308, 1.333, 16.539], [5.502, 6.487, 22.106], [4.384, 1.235, 22.392], [0.576, 4.738, 23.918], [10.37, 1.659, 15.949], [8.225, 9.986, 21.909], [6.972, 9.986, 23.492], [9.635, 4.736, 22.393], [8.267, 8.236, 23.866], [5.573, 2.766, 13.081], [0.576, 8.233, 23.919], [3.102, 6.41, 19.806], [2.231, 6.531, 16.646], [9.459, 4.684, 20.307], [5.616, 4.442, 14.14], [1.472, 2.713, 18.637], [3.795, 2.225, 13.802], [8.224, 6.486, 21.91], [0.252, 6.485, 22.098], [5.825, 4.736, 23.917], [3.839, 1.208, 20.044], [7.134, 1.934, 13.965], [4.388, 4.736, 22.388], [5.823, 1.235, 23.919], [2.97, 2.981, 21.905], [3.016, 1.237, 23.868], [6.965, 4.553, 19.618], [8.221, 2.989, 21.908], [1.678, 7.232, 18.612], [5.503, 9.987, 22.1], [9.213, 7.142, 14.753], [7.062, 7.091, 10.762], [0.094, 1.086, 18.233], [2.168, 3.013, 15.485], [2.641, 0.922, 12.438], [9.584, 9.855, 14.653], [5.826, 8.191, 17.116], [8.299, 2.84, 15.719], [8.848, 7.718, 12.611], [9.421, 1.236, 20.234], [0.937, 9.956, 16.724], [0.381, 7.458, 16.367], [7.303, 10.211, 14.711], [7.521, 8.22, 15.671], [5.668, 6.089, 16.124], [1.65, 0.368, 14.5], [1.132, 6.192, 9.969], [1.194, 9.814, 19.297], [5.583, 1.318, 17.558], [1.165, 4.858, 16.848]]}, "structure_after_r2SCAN": {"cell_angstrom": [10.5, 10.5, 29.0], "elements": "O O O Si O O Si Si O O O O O O Si O O Si Si O O O Si O O Si Si Si Si O O O Si Si O O O O O O O O O Si O Si O O O O O O Si Si Si O Si O Si O Si O O Si O Si Si O O O O O O O Hf O O O Hf O O O Hf O O O O Hf Hf Hf O Hf Hf Hf O Hf Hf O Hf O Hf Hf O O O Hf Hf O O O O O Hf O O O Hf O O O Hf Hf O Hf O Hf Hf O O O O O O O O O Hf O O O O O O O La O Y La La O Y Y O O O O Y O O O O O La O", "tags": "00101011101100111000011000001111010101111000110011001100011111110000110021212221121112122211212111211121221221111212221222212111111222112222121211111111111111111111", "positions_angstrom": [[1.993, 1.491, 8.674], [4.124, 2.274, 7.277], [4.464, 6.795, 13.484], [9.264, 4.665, 5.753], [8.661, 9.065, 10.166], [5.684, 2.677, 5.246], [6.176, 9.422, 8.375], [4.205, 4.59, 10.502], [5.968, 9.914, 9.86], [8.797, 4.752, 7.307], [6.994, 9.481, 12.128], [0.366, 5.161, 12.221], [2.145, 7.383, 7.737], [10.11, 0.345, 8.429], [6.237, 6.467, 9.384], [2.031, 7.21, 12.312], [3.532, 3.494, 9.497], [0.971, 0.713, 7.667], [4.201, 2.12, 5.671], [4.209, 0.537, 5.309], [8.827, 8.846, 5.762], [5.351, 3.812, 11.271], [10.006, 9.862, 9.756], [0.707, 1.694, 6.384], [6.186, 9.282, 5.742], [2.077, 8.446, 6.504], [9.853, 7.606, 6.072], [4.667, 9.713, 6.13], [0.103, 0.056, 15.114], [5.058, 9.868, 15.483], [9.295, 2.999, 11.907], [6.928, 5.051, 8.877], [0.854, 7.152, 8.702], [10.295, 3.778, 12.932], [7.365, 2.613, 7.376], [4.732, 5.951, 9.755], [4.688, 10.034, 7.718], [3.418, 9.341, 13.11], [0.643, 8.681, 9.592], [2.622, 7.814, 14.945], [8.942, 9.722, 17.894], [10.065, 7.369, 7.699], [2.804, 2.816, 5.098], [7.881, 3.848, 8.294], [4.026, 3.296, 17.815], [8.934, 2.013, 10.708], [1.689, 9.894, 7.109], [1.978, 3.761, 7.375], [9.432, 4.247, 14.227], [1.058, 2.808, 13.186], [3.549, 8.567, 5.829], [7.71, 10.076, 7.766], [4.672, 5.568, 14.586], [1.592, 5.88, 11.472], [2.926, 2.761, 8.244], [8.186, 3.61, 5.08], [1.425, 3.113, 5.99], [6.19, 7.761, 8.329], [6.361, 0.2, 11.192], [10.045, 0.723, 10.779], [7.898, 8.253, 11.38], [7.484, 1.325, 10.892], [5.067, 0.918, 11.787], [3.16, 7.78, 13.372], [9.304, 6.249, 5.336], [7.235, 2.443, 5.754], [7.643, 9.903, 6.155], [7.726, 0.898, 5.464], [8.762, 3.035, 9.422], [2.923, 4.971, 11.428], [0.268, 4.088, 5.419], [0.856, 7.983, 5.521], [8.016, 4.588, 23.57], [8.886, 8.071, 19.879], [1.471, 2.836, 23.194], [6.133, 9.475, 18.479], [8.013, 1.089, 23.566], [-0.0, 9.837, 21.809], [9.386, 8.086, 22.096], [9.143, 2.996, 17.841], [7.414, 0.873, 16.277], [-0.002, 2.838, 21.807], [3.049, 9.898, 15.559], [9.348, 6.196, 18.007], [4.082, 4.665, 19.972], [2.723, 9.843, 21.611], [3.759, 8.05, 20.005], [1.472, 9.836, 23.197], [1.472, 6.335, 23.19], [6.723, 6.336, 23.198], [3.679, 6.128, 17.676], [2.87, 2.998, 19.394], [4.138, 8.088, 22.093], [2.896, 9.709, 19.296], [2.766, 8.088, 23.563], [7.734, 9.978, 19.449], [7.964, 6.208, 19.466], [6.509, 3.455, 16.821], [6.719, 2.836, 23.195], [3.149, 5.145, 15.061], [7.922, 2.822, 19.501], [0.046, 4.431, 18.321], [0.323, 1.087, 23.623], [6.41, 6.642, 18.359], [2.766, 4.586, 23.561], [9.386, 1.086, 22.095], [-0.198, 8.221, 17.876], [5.575, 8.09, 23.623], [5.248, 2.835, 21.805], [6.692, 1.323, 19.346], [3.404, 9.109, 17.43], [1.55, 4.682, 19.627], [5.44, 4.812, 17.777], [2.725, 6.338, 21.607], [3.096, 1.152, 16.399], [5.251, 6.338, 21.808], [4.133, 1.086, 22.095], [0.325, 4.589, 23.62], [10.234, 1.56, 15.693], [7.974, 9.837, 21.612], [6.721, 9.837, 23.195], [9.384, 4.587, 22.096], [8.016, 8.086, 23.568], [5.488, 2.696, 12.948], [0.325, 8.084, 23.621], [2.863, 6.266, 19.523], [2.053, 6.425, 16.384], [9.248, 4.545, 20.008], [5.539, 4.388, 13.959], [1.256, 2.584, 18.303], [3.718, 2.168, 13.672], [7.973, 6.337, 21.612], [0.0, 6.336, 21.801], [5.574, 4.586, 23.62], [3.613, 1.069, 19.728], [7.024, 1.831, 13.805], [4.137, 4.586, 22.091], [5.572, 1.086, 23.621], [2.719, 2.832, 21.608], [2.765, 1.088, 23.571], [6.749, 4.427, 19.37], [7.97, 2.84, 21.611], [1.425, 7.068, 18.36], [5.252, 9.838, 21.802], [8.978, 6.898, 14.601], [6.967, 7.109, 10.678], [-0.127, 0.946, 17.953], [2.066, 2.909, 15.382], [2.538, 0.896, 12.272], [9.416, 9.79, 14.394], [5.604, 8.075, 16.892], [8.156, 2.743, 15.558], [8.814, 7.587, 12.465], [9.202, 1.107, 19.938], [0.734, 9.829, 16.466], [0.217, 7.344, 16.076], [7.194, 10.102, 14.577], [7.345, 8.1, 15.499], [5.483, 5.99, 15.923], [1.505, 0.238, 14.263], [1.09, 6.116, 9.895], [0.981, 9.675, 19.018], [5.393, 1.206, 17.317], [0.995, 4.755, 16.584]]}, "run_times": ["melt and quench of 2 cells with the learned potential PET-MAD, 64 runs (164 atoms): 2,555 to 6,030 s each on 4 vCPUs (AMD EPYC, Intel Xeon).", "r²SCAN relaxation, 128 runs (164 atoms): 91 to 1,056 s each on 16 vCPUs (AMD EPYC, Intel Xeon).", "HSE06 single point, 4 runs (164 atoms): 394 to 1,043 s each on 16 vCPUs (AMD EPYC, Intel Xeon)."]}